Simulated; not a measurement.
{"step": "Sc(CH3NC(CH3)NCH2)(Me-amd)* → Sc(Me-amd)* + CH3NC(CH3)NCH2*", "abbreviations": {"Me-amd": "N,N'-dimethylacetamidinate, C4H9N2"}, "face": "Al₃Sc(111)", "about": "Part of a network of reactions for the thermal atomic layer deposition of Al3Sc on itself. The slab was cut from the crystal at rev-vdW-DF2's lattice (a = 4.094 Å), and is 7.3 Å thick, with its lowest 50% of atoms held and Al and Sc outermost. In rev-vdW-DF2 it had the lowest surface energy of 9 endings of 5 low-index faces that aren't polar, each in its smallest cell, at chemical potentials midway between those of the film's equilibria with its two neighbouring solids. In rev-vdW-DF2's tests of this slab with Cl, CO and an adatom, a finer k-mesh than the energies' moved an energy of adsorption by up to 0.03 eV (2.3%), a wider cell (where the site was the same) by 0.04 eV (2.8%), and more held layers by 0.11 eV (7.6%), where the percentages are of those energies' mean size.", "method": "Plane-wave PAW DFT in our DFT code. rev-vdW-DF2 made the structures and vibrations, from starts that learned potentials proposed, and r²SCAN+rVV10, optB88-vdW and RPBE are single points on those structures. optB88-vdW is close kin to rev-vdW-DF2, so their agreement shows little, and RPBE has no dispersion, so it binds large fragments too weakly. A star marks what is adsorbed. Each fragment is alone in its cell on a clean face, where a film that grows is crowded and rough. Energies are electronic, with no zero-point energy unless they say so. The slab is Al84Sc28, with its lowest 56 atoms held, in a cell of 2.03 nm² by 25 Å, with a dipole correction. Its k-mesh is 2×2 shifted for structures and 2×2 shifted for energies, which are extrapolated from a Gaussian smearing of 0.2 eV. Each energy had a search for lower electronic states. rev-vdW-DF2's also tested for a magnet, and the other methods have spin only where it found one. Wavenumbers are with the slab held still, so by the reduced mass the stretch of a bond to one of its atoms is too low, by up to about half where that atom is much the lighter. Reactants and products are each at their lowest found, and apart, from runs that aren't among those timed here. Atoms count as bonded within 1.22 times the sum of their covalent radii plus 0.1 Å, and hollows of different stacking aren't told apart.", "search": "The learned potential PET-MAD began 32 scans, and refined the lowest, which it also tried at 24 other places. Another learned potential climbed from 32 copies of the lowest tops. DFT tried 2 of the lowest paths, and a lower one may exist. Moves between sites and conformers are taken to be faster than the step. One calculator jumped between all these structures, which is the likely cause of any warning on its trajectory's energy.", "known_errors": ["Against 15 barriers of small molecules on Ru, Rh, Ir and NiAl, derived from measurements (three are those of functionals that match molecular beams, one of them RPBE), the mean absolute error was 0.41 eV (46% of the mean size) in rev-vdW-DF2, 0.50 (55%) in r²SCAN+rVV10, 0.35 (39%) in optB88-vdW and 0.16 (18%) in RPBE. On average rev-vdW-DF2 put the 7 from the gas 0.56 eV (77%) too low, the 5 splittings on the surface 0.29 eV (31%) too low and the 3 recombinations 0.28 eV (22%) too high. In rev-vdW-DF2, 29 differences between them of over 0.2 eV (0.87 on average) were 58% off, and 86% had the right sign. So rev-vdW-DF2 missed our pass mark (0.2 eV and 25%, with differences under 50% off and 85% right in sign). RPBE met it. Trends between faces are barely tested. No measured case had a halogen, a precursor or a large ligand, or was on Mo or a silicide.", "In all 26 whole reactions that were checked against tabulated enthalpies (of metal halides, carbonyls and RuO₄), all four methods put the way from the gaseous precursor to the film too far uphill, by a mean 1.6 to 1.9 eV a molecule (47% to 57% of the mean size). Their spread doesn't show this error, and how it's shared among the steps is unknown.", "A random 162 steps were searched again on PET-MAD alone, about three times as hard and from another seed. In rev-vdW-DF2 its top was over 0.1 eV lower (about 14% of a typical barrier) in 24, and that much higher in 11. Only 10 of the lower ones were converged saddles that lead to the products, and those were at most 0.5 eV lower.", "As a test of the program alone, VASP made r²SCAN+rVV10 single points on the same structures for 1099 steps of smaller fragments without spin. Its barriers differed from our DFT code's by a mean 0.004 eV (0.6% of their mean size), and by at most 0.03."], "outcome": "The top is a saddle that was converged on DFT's forces, with a negative curvature along its mode. DFT relaxations from its two sides gave the structures before and after it. Those could stop at 0.05 eV/Å, so either may be a shelf and no true minimum.", "top_above_the_reactants_eV": {"rev-vdW-DF2": 0.91, "r²SCAN+rVV10": 0.91, "optB88-vdW": 0.92, "RPBE": 1.4, "range": "0.49 eV, 47% of their mean size (0.01 eV without RPBE)"}, "reaction_energy_eV": {"rev-vdW-DF2": 0.49, "r²SCAN+rVV10": 0.42, "optB88-vdW": 0.55, "RPBE": 0.59, "range": "0.17 eV, 33% of their mean size (0.13 eV without RPBE)", "signs": "agree"}, "rates": {"about": "By transition-state theory, at kT/h over the highest in free energy of the top and the two sides, with no tunnelling, diffusion or count of equivalent paths. Where two fragments meet, a constant is per site, and is to be multiplied by both coverages. The adsorbate's atoms vibrate harmonically on a rigid slab, with imaginary modes and those under 50 cm⁻¹ raised to that, which understates the entropy of what is loosely bound.", "°C": [200, 300, 400], "forward": {"rev-vdW-DF2_zero_point_change_to_the_top_eV": -0.01, "rev-vdW-DF2_prefactor_over_the_top_at_300_°C_per_s": "7.3e+10", "log10_rate_constant_per_s": {"rev-vdW-DF2": [1.3, 2.9, 4.1], "r²SCAN+rVV10": [1.2, 2.9, 4.1], "optB88-vdW": [1.1, 2.8, 4.0], "RPBE": [-3.9, -1.4, 0.4], "range": [5.2, 4.3, 3.7], "range_without_RPBE": [0.2, 0.1, 0.1]}}, "backward": {"rev-vdW-DF2_zero_point_change_to_the_top_eV": 0.01, "rev-vdW-DF2_prefactor_over_the_top_at_300_°C_per_s": "6.5e+10", "log10_rate_constant_per_s": {"rev-vdW-DF2": [6.3, 7.1, 7.6], "r²SCAN+rVV10": [5.5, 6.4, 7.0], "optB88-vdW": [6.8, 7.5, 8.0], "RPBE": [2.2, 3.7, 4.7], "range": [4.6, 3.8, 3.3], "range_without_RPBE": [1.3, 1.1, 1.0]}}}, "in_rev-vdW-DF2": {"apart": {"Sc(CH3NC(CH3)NCH2)(Me-amd)*": "Sc to 2 Al and 1 Sc; C to 1 Al and 1 Sc; N to 1 Sc", "Sc(Me-amd)*": "Sc to 3 Al", "CH3NC(CH3)NCH2*": "C to 1 Al and 1 Sc; N to 1 Al and 1 Sc; N to 1 Al"}, "along_the_path": {"before": {"eV_against_the_top_on_the_structures_mesh": -0.14, "parting_Sc1–N11_Å": 2.36, "bonded": "Sc to 3 Al and 2 Sc; C to 1 Al and 1 Sc; H to 1 Sc; N to 1 Al; N to 1 Sc (×2)"}, "top": {"eV_against_the_top_on_the_structures_mesh": 0.0, "parting_Sc1–N11_Å": 3.19, "bonded": "Sc to 3 Al and 1 Sc; C to 1 Al and 1 Sc; H to 1 Sc; N to 1 Al; N to 1 Sc (×2)"}, "after": {"eV_against_the_top_on_the_structures_mesh": -0.06, "parting_Sc1–N11_Å": 4.2, "bonded": "Sc to 3 Al and 1 Sc; C to 1 Al and 1 Sc; H to 1 Sc; N to 1 Al; N to 1 Sc (×2)"}}, "at_the_top": {"bonds_to_the_slab_Å": {"Sc1–Al(s)": [2.64, 3.04, 3.1], "Sc1–Sc(s)": [3.39], "C2–Al(s)": [2.19], "C2–Sc(s)": [2.63], "H3–Sc(s)": [2.27], "N5–Al(s)": [1.93], "N11–Sc(s)": [2.25], "N26–Sc(s)": [2.46]}, "own_bonds_Å": {"C2–N5": 1.45, "N5–C6": 1.33, "C6–C7": 1.5, "C6–N11": 1.35, "N11–C12": 1.47, "Sc1–N20": 2.21, "C16–N20": 1.45, "Sc1–C21": 2.64, "N20–C21": 1.32, "C21–C22": 1.5, "Sc1–N26": 2.22, "C21–N26": 1.38, "N26–C27": 1.48}, "bader_charge_e": -0.9, "bader_charges_e": {"Sc1": 1.41, "C2": -0.29, "N5": -1.41, "C6": 1.0, "C7": 0.01, "N11": -1.21, "C12": 0.3, "C16": 0.35, "N20": -1.23, "C21": 0.95, "C22": -0.0, "N26": -1.23, "C27": 0.3}, "work_function_eV": {"clean": 4.43, "with_it": 3.26}, "d_band_centre_of_the_bonded_atoms_when_clean_eV": 1.96, "largest_move_of_a_slab_atom_Å": 0.4, "wavenumbers_cm-1": "33i 54 61 71 85 89 111 126 133 140 144 157 162 164 176 207 219 230 240 251 261 283 295 321 340 357 369 452 519 520 538 553 564 592 624 778 814 932 936 992 998 1012 1020 1073 1074 1088 1088 1101 1106 1127 1132 1141 1149 1304 1337 1340 1361 1379 1383 1400 1404 1408 1411 1421 1434 1435 1437 1440 1446 1451 1452 1471 1522 2678 2862 2879 2901 2929 2930 2938 2940 2953 2964 2969 2985 2999 3015 3049 3051 3053", "structure_Å": "Sc1 0.00 0.00 2.06; C2 -4.68 2.93 1.68; H3 -5.18 1.97 1.97; H4 -5.01 3.66 2.44; N5 -3.24 2.74 1.61; C6 -2.33 3.16 2.50; C7 -2.76 3.86 3.76; H8 -2.76 4.95 3.57; H9 -3.77 3.57 4.06; H10 -2.07 3.67 4.59; N11 -1.03 3.02 2.18; C12 -0.03 3.47 3.15; H13 0.97 3.32 2.72; H14 -0.07 2.90 4.10; H15 -0.12 4.54 3.40; C16 -2.92 0.35 3.97; H17 -3.75 0.50 3.26; H18 -2.61 1.33 4.35; H19 -3.30 -0.24 4.83; N20 -1.79 -0.29 3.32; C21 -1.78 -1.60 3.17; C22 -2.81 -2.53 3.76; H23 -2.73 -2.55 4.86; H24 -3.82 -2.18 3.50; H25 -2.69 -3.54 3.36; N26 -0.71 -2.07 2.42; C27 -0.03 -3.23 3.02; H28 0.93 -3.38 2.49; H29 0.19 -3.06 4.09; H30 -0.60 -4.17 2.92; Sc(s) -1.30 -2.41 0.06; Al(s) -0.92 0.37 -0.39; Al(s) 1.94 1.33 0.05; Al(s) 1.46 -1.55 -0.11; Sc(s) -5.76 1.38 -0.15; Al(s) -5.24 4.20 -0.01; Al(s) -2.96 2.12 -0.19; Sc(s) -0.28 3.17 0.06"}}, "notes": ["Whatever has over nine atoms other than H is in a wider cell than the rest. Each energy is taken against its own cell's clean slab."], "run_times": ["a search for a fragment's poses with the learned potential PET-MAD (142 atoms): 1,762 s on 16 vCPUs (AMD EPYC).", "a search for a step's saddles with the learned potential PET-MAD (142 atoms): 5,238 s on 16 vCPUs (AMD EPYC).", "rev-vdW-DF2 search for a saddle and its ends in our DFT code, with the learned potential PET-MAD choosing the steps (142 atoms): 1,108 s on 16 vCPUs (AMD EPYC).", "rev-vdW-DF2 relaxation of a slab in our DFT code (112 atoms): 53 s on 16 vCPUs (AMD EPYC).", "rev-vdW-DF2 single point on a slab in our DFT code, with a search for lower electronic states, 3 runs (112 to 142 atoms): 30 to 324 s each on 16 vCPUs (AMD EPYC).", "r²SCAN+rVV10 single point on a slab in our DFT code, with a search for lower electronic states, 2 runs (112 to 142 atoms): 112 to 126 s each on 16 vCPUs (AMD EPYC).", "optB88-vdW single point on a slab in our DFT code, with a search for lower electronic states, 2 runs (112 to 142 atoms): 43 to 65 s each on 16 vCPUs (AMD EPYC).", "RPBE single point on a slab in our DFT code, with a search for lower electronic states, 2 runs (112 to 142 atoms): 30 to 31 s each on 16 vCPUs (AMD EPYC).", "searches for saddles and their ends with a learned potential, and not DFT (142 atoms): 33 s on one shared H100.", "rev-vdW-DF2 force constants of an adsorbate by finite differences in our DFT code, 5 runs (142 atoms): 922 to 1,298 s each on 16 vCPUs (AMD EPYC)."]}